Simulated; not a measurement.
{"formula": "AgGaS2", "space_group": "I-42d", "property": "orbital make-up of the electronic states", "method": {"name": "r²SCAN, with Löwdin's projections of the states", "program": "our DFT code", "known_error": "In our tests on 61 crystals, our DFT code and VASP agreed within 0.05 eV on a centre and 1 point on a share nine times in ten, but another choice of orbitals often changes a share by 10 to 60% of itself, and typically moves a centre by 0.1 eV, or by 0.3 for an early metal's d and 0.7 for a metal's p."}, "notes": ["Our DFT code projects the states on free atoms' orbitals, made orthogonal by Löwdin's method, and our own script averages over energy, so counts and shares are approximate.", "A shell's centre is the mean energy of the middle 80% of its filled states, over all its element's atoms, and its marks are the means around their 10% and 90% points. Its count includes its share of the bonds, so a formally empty shell has one too.", "Energies are from the valence-band top, and states are counted down to −12 eV, or −17 for Ga 4s, Ga 4p and S 3p. A shell may have gaps between its marks, so its centre is a mean and needn't be a level. Weight in a distant band can pull a mark far out, and the centre too.", "The shares of the highest filled and the lowest empty state are means over any states that are degenerate with them. Those within 0.3 eV can differ, since a flatter band nearby can outweigh that state.", "The remaining notes are on the crystal's structure and ground state.", "r²SCAN puts Cu's and Ag's filled d levels too high, so such a compound's gap is typically 0.6 to 1.1 eV too narrow, and can close."], "caution": "Some of these results are doubtful; see the notes after them.", "values": {"filled_shells": {"Ag 4d": {"electrons_per_atom": 9.8, "centre_eV": -2.9, "lower_mark_eV": -4.2, "upper_mark_eV": -1.1}, "Ga 4s": {"electrons_per_atom": 1.0, "centre_eV": -8.11, "lower_mark_eV": -13.8, "upper_mark_eV": -4.4}, "Ga 4p": {"electrons_per_atom": 1.7, "centre_eV": null, "lower_mark_eV": null, "upper_mark_eV": -2.0}, "S 3p": {"electrons_per_atom": 4.7, "centre_eV": -3.11, "lower_mark_eV": -5.8, "upper_mark_eV": -0.7}}, "shares_within_0.3_eV_of_the_valence_band_top_percent": {"S 3p": 64, "Ag 4d": 31, "Ga 4p": 2, "the rest": 3}, "shares_within_0.3_eV_of_the_conduction_band_bottom_percent": {"Ga 4s": 26, "S 3p": 11, "Ag 4d": 1, "the rest": 62}, "shares_of_the_highest_filled_state_percent": {"S 3p": 69, "Ag 4d": 28, "the rest": 2}, "shares_of_the_lowest_empty_state_percent": {"Ga 4s": 27, "S 3p": 4, "the rest": 68}}, "structure": {"cell": {"a": 5.758, "c": 10.384}, "sites": [["Ag", "4a", 0, 0, 0], ["Ga", "4b", 0, 0, 0.5], ["S", "8d", 0.2894, 0.25, 0.125]], "relaxed_in": "r²SCAN", "starting_structure": "a measured one from the Crystallography Open Database"}, "ground_state": {"method": "r²SCAN", "program": "our DFT code", "energy_above_hull_meV_per_atom": 0, "magnetic_order": "none"}, "notes_on_the_results": {"notes": ["Part of Ga 4p lies far down, among the s bands, which pull its lower mark down to −13.2 eV, and can pull its centre too, which comes out at −6.50 eV, so neither is given as a value.", "The rest of the states lies in shells that aren't named, such as most elements' outer s, or in no orbital, as between the atoms. At the conduction-band bottom it is so large that the named shells are a poor description. Most metals' empty p shells aren't projected on, so their neighbours' counts and shares take in part of that weight."]}, "run_times": {"this_property": ["Our DFT code, r²SCAN single point with density of states (8 atoms, 5×5×5 k-mesh, 11×11×11 k-mesh for the density of states): 15 s on 16 vCPUs (AMD EPYC)."]}}